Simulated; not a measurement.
{"formula": "La6Mg5Sn", "space_group": "Cmmm", "property": "orbital make-up of the electronic states", "method": {"name": "r²SCAN, with Löwdin's projections of the states", "program": "our DFT code", "known_error": "In our tests on 61 crystals, our DFT code and VASP agreed within 0.05 eV on a centre and 1 point on a share nine times in ten, but another choice of orbitals often changes a share by 10 to 60% of itself, and typically moves a centre by 0.1 eV, or by 0.3 for an early metal's d and 0.7 for a metal's p."}, "notes": ["Our DFT code projects the states on free atoms' orbitals, made orthogonal by Löwdin's method, and our own script averages over energy, so counts and shares are approximate.", "A shell's centre is the mean energy of the middle 80% of its filled states, over all its element's atoms, and its marks are the means around their 10% and 90% points. Its count includes its share of the bonds, so a formally empty shell has one too.", "Energies are from the Fermi level, and states are counted down to −12 eV, or −17 for La 5d, Sn 5s and Sn 5p. A shell may have gaps between its marks, so its centre is a mean and needn't be a level. Weight in a distant band can pull a mark far out, and the centre too.", "Densities of states are of both spins, and are converged to about 5%, except beside narrow peaks and in dips. Those at the Fermi level are averaged over about 0.1 eV, so beside a steep edge they take in its tail.", "The rest of the states lies in shells that aren't named, such as most elements' outer s, or in no orbital, as between the atoms. Most metals' empty p shells aren't projected on, so their neighbours' counts and shares take in part of that weight.", "The d shell of La is wide enough to take in part of the neighbours' states, so its weight in the filled states and at the Fermi level can be too high.", "The f shell of La is empty in the free atom, so its count is mixed in from other states, and its weight in the filled states and at the Fermi level depends much on the projection.", "These states are calculated without spin–orbit coupling, which would split Sn 5p."], "structure": {"cell": {"a": 5.627, "b": 16.923, "c": 7.9}, "sites": [["La", "4k", 0, 0, 0.2563], ["La", "8n", 0, 0.3355, 0.2489], ["Mg", "2b", 0.5, 0, 0], ["Mg", "4i", 0, 0.1661, 0], ["Mg", "4j", 0, 0.1742, 0.5], ["Sn", "2c", 0.5, 0, 0.5]], "relaxed_in": "r²SCAN", "starting_structure": "a calculated one from the Alexandria database"}, "values": {"filled_shells": {"La 5d": {"electrons_per_atom": 2.6, "centre_eV": -1.18, "lower_mark_eV": -2.9, "upper_mark_eV": -0.2}, "La 4f": {"electrons_per_atom": 0.1, "centre_eV": -0.71, "lower_mark_eV": -2.1, "upper_mark_eV": -0.1}, "Sn 5s": {"electrons_per_atom": 1.4, "centre_eV": -7.14, "lower_mark_eV": -7.3, "upper_mark_eV": -6.0}, "Sn 5p": {"electrons_per_atom": 3.0, "centre_eV": -1.8, "lower_mark_eV": -3.0, "upper_mark_eV": -0.6}}, "states_at_the_fermi_level_per_eV_per_atom": 1.01, "mean_states_per_eV_per_atom_in_ranges_from_the_fermi_level": {"−1.5 to 0 eV": 0.84, "−0.3 to 0 eV": 1.12, "0 to 0.3 eV": 0.84, "0 to 1.5 eV": 1.09}, "shares_at_the_fermi_level_percent": {"La 5d": 73, "La 4f": 6, "Sn 5p": 4, "the rest": 17}, "states_at_the_fermi_level_per_eV_per_atom_of_its_element": {"La 5d": 1.47, "La 4f": 0.12, "Sn 5s": 0.029, "Sn 5p": 0.5}}, "ground_state": {"method": "r²SCAN", "program": "our DFT code", "energy_above_hull_meV_per_atom": 27, "magnetic_order": "none"}, "notes_on_the_results": {"notes": ["Within 1.5 eV of the Fermi level the density of states, per eV and atom and averaged over about 0.1 eV, is highest (1.82) at +1.00 eV. Within 1.5 eV of the Fermi level it is lowest (0.34) at +0.50 eV."]}, "run_times": {"this_property": ["Our DFT code, r²SCAN single point with density of states (12 atoms, 245 k-points, 1,296-point k-mesh for the density of states): 53 s on 16 vCPUs (AMD EPYC)."]}}